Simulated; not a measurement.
{"formula": "HfTiS4", "space_group": "C2/m", "property": "band gap", "method": {"name": "HSE06, without phonons or spin–orbit coupling, but for the values that name the coupling", "program": "dft", "known_error": "In our tests on 150 semiconductors to which it gave 1 to 4 eV, HSE06 missed the measured gap by 0.3 eV on average, and was up to about 1 eV too narrow in ionic ones."}, "notes": ["The change that spin–orbit coupling makes to the gap is from HSE06 made self-consistent with it.", "In our tests on 16 gaps under 4 eV, HSE06 with the coupling was 0.2 eV narrower than measured on average, and it can be 1 eV narrower in an ionic crystal."], "values": {"band_gap_eV": 1.14, "gap_type": "direct", "valence_top_at": "Γ", "conduction_bottom_at": "Γ", "least_direct_gap_eV": 1.14, "band_gap_with_spin_orbit_eV": 1.08, "least_direct_gap_with_spin_orbit_eV": 1.08}, "structure": {"cell": {"a": 13.117, "b": 3.528, "c": 6.107, "beta": 117.63}, "sites": [["Hf", "2a", 0, 0, 0], ["Ti", "2d", 0, 0.5, 0.5], ["S", "4i", 0.1209, 0, 0.7768], ["S", "4i", 0.3764, 0, 0.6996]], "relaxed_in": "r²SCAN+rVV10", "starting_structure": "a calculated one from the Alexandria database"}, "ground_state": {"method": "r²SCAN+rVV10", "program": "dft", "energy_above_hull_meV_per_atom": 18, "band_gap_eV": 0.56, "band_gap_with_spin_orbit_eV": 0.53, "magnetic_order": "none"}, "run_times": {"this_property": ["HSE06 single point with band energies (6 atoms, 135 k-points, bands at 9 k-points): 19 s on 16 vCPUs (AMD EPYC).", "HSE06 single point (6 atoms, 36 k-points): 9 s on 16 vCPUs (AMD EPYC).", "HSE06+SOC single point (6 atoms, 36 k-points): 25 s on 16 vCPUs (AMD EPYC).", "Together these used 14 vCPU-minutes."]}}